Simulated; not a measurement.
{"step": "Ti(cyclo[CCHCHCHCH])(CH3)2(Cp)* → Ti(CH3)2(Cp)* + cyclo[CCHCHCHCH]*", "abbreviations": {"Cp": "cyclopentadienyl, C5H5"}, "face": "Al₃Ti(110)", "about": "Part of a network of reactions for the thermal atomic layer deposition of Al3Ti on itself. The slab was cut from the crystal at rev-vdW-DF2's lattice (a = 3.833, c = 8.610 Å), and is 8.1 Å thick, with its lowest 57% of atoms held and Al outermost. In rev-vdW-DF2 it had the lowest surface energy of 23 endings of 9 low-index faces that aren't polar, each in its smallest cell, at chemical potentials midway between those of the film's equilibria with its two neighbouring solids. In rev-vdW-DF2's tests of this slab with Cl, CO and an adatom, a finer k-mesh than the energies' moved an energy of adsorption by up to 0.03 eV (1.9%), a wider cell (where the site was the same) by 0.007 eV (0.5%), and more held layers by 0.07 eV (4.5%), where the percentages are of those energies' mean size.", "method": "Plane-wave PAW DFT in our DFT code. rev-vdW-DF2 made the structures and vibrations, from starts that learned potentials proposed, and r²SCAN+rVV10, optB88-vdW and RPBE are single points on those structures. optB88-vdW is close kin to rev-vdW-DF2, so their agreement shows little, and RPBE has no dispersion, so it binds large fragments too weakly. A star marks what is adsorbed. Each fragment is alone in its cell on a clean face, where a film that grows is crowded and rough. Energies are electronic, with no zero-point energy unless they say so. The slab is Al88Ti24, with its lowest 64 atoms held, in a cell of 1.87 nm² by 27.5 Å, with a dipole correction. Its k-mesh is 2×2 shifted for structures and 2×2 shifted for energies, which are extrapolated from a Gaussian smearing of 0.2 eV. Each energy had a search for lower electronic states. rev-vdW-DF2's also tested for a magnet, and the other methods have spin only where it found one. Wavenumbers are with the slab held still, so by the reduced mass the stretch of a bond to one of its atoms is too low, by up to about half where that atom is much the lighter. Reactants and products are each at their lowest found, and apart, from runs that aren't among those timed here. Atoms count as bonded within 1.22 times the sum of their covalent radii plus 0.1 Å, and hollows of different stacking aren't told apart.", "search": "The learned potential PET-MAD began 32 scans, and refined the lowest, which it also tried at 24 other places. Another learned potential climbed from 32 copies of the lowest tops. DFT tried 2 of the lowest paths, and a lower one may exist. Moves between sites and conformers are taken to be faster than the step. One calculator jumped between all these structures, which is the likely cause of any warning on its trajectory's energy.", "known_errors": ["Against 15 barriers of small molecules on Ru, Rh, Ir and NiAl, derived from measurements (three are those of functionals that match molecular beams, one of them RPBE), the mean absolute error was 0.41 eV (46% of the mean size) in rev-vdW-DF2, 0.50 (55%) in r²SCAN+rVV10, 0.35 (39%) in optB88-vdW and 0.16 (18%) in RPBE. On average rev-vdW-DF2 put the 7 from the gas 0.56 eV (77%) too low, the 5 splittings on the surface 0.29 eV (31%) too low and the 3 recombinations 0.28 eV (22%) too high. In rev-vdW-DF2, 29 differences between them of over 0.2 eV (0.87 on average) were 58% off, and 86% had the right sign. So rev-vdW-DF2 missed our pass mark (0.2 eV and 25%, with differences under 50% off and 85% right in sign). RPBE met it. Trends between faces are barely tested. No measured case had a halogen, a precursor or a large ligand, or was on Mo or a silicide.", "In all 26 whole reactions that were checked against tabulated enthalpies (of metal halides, carbonyls and RuO₄), all four methods put the way from the gaseous precursor to the film too far uphill, by a mean 1.6 to 1.9 eV a molecule (47% to 57% of the mean size). Their spread doesn't show this error, and how it's shared among the steps is unknown.", "A random 162 steps were searched again on PET-MAD alone, about three times as hard and from another seed. In rev-vdW-DF2 its top was over 0.1 eV lower (about 14% of a typical barrier) in 24, and that much higher in 11. Only 10 of the lower ones were converged saddles that lead to the products, and those were at most 0.5 eV lower.", "As a test of the program alone, VASP made r²SCAN+rVV10 single points on the same structures for 1099 steps of smaller fragments without spin. Its barriers differed from our DFT code's by a mean 0.004 eV (0.6% of their mean size), and by at most 0.03."], "outcome": "The top is a saddle that was converged on DFT's forces, with a negative curvature along its mode. DFT relaxations from its two sides gave the structures before and after it. Those could stop at 0.05 eV/Å, so either may be a shelf and no true minimum.", "top_above_the_reactants_eV": {"rev-vdW-DF2": 0.98, "r²SCAN+rVV10": 1.03, "optB88-vdW": 0.95, "RPBE": 1.07, "range": "0.12 eV, 12% of their mean size (0.08 eV without RPBE)"}, "reaction_energy_eV": {"rev-vdW-DF2": 0.05, "r²SCAN+rVV10": -0.02, "optB88-vdW": 0.14, "RPBE": 0.21, "range": "0.23 eV, 219% of their mean size (0.16 eV without RPBE)", "signs": "too near zero to tell"}, "rates": {"about": "By transition-state theory, at kT/h over the highest in free energy of the top and the two sides, with no tunnelling, diffusion or count of equivalent paths. Where two fragments meet, a constant is per site, and is to be multiplied by both coverages. The adsorbate's atoms vibrate harmonically on a rigid slab, with imaginary modes and those under 50 cm⁻¹ raised to that, which understates the entropy of what is loosely bound.", "°C": [200, 300, 400], "forward": {"rev-vdW-DF2_zero_point_change_to_the_top_eV": -0.1, "rev-vdW-DF2_prefactor_over_the_top_at_300_°C_per_s": "1.3e+13", "log10_rate_constant_per_s": {"rev-vdW-DF2": [3.7, 5.5, 6.7], "r²SCAN+rVV10": [3.2, 5.0, 6.3], "optB88-vdW": [4.0, 5.7, 6.9], "RPBE": [2.8, 4.7, 6.0], "range": [1.2, 1.0, 0.9], "range_without_RPBE": [0.8, 0.7, 0.6]}}, "backward": {"rev-vdW-DF2_zero_point_change_to_the_top_eV": -0.02, "rev-vdW-DF2_prefactor_over_the_top_at_300_°C_per_s": "1.2e+13", "log10_rate_constant_per_s": {"rev-vdW-DF2": [3.4, 5.1, 6.4], "r²SCAN+rVV10": [2.1, 4.0, 5.4], "optB88-vdW": [4.7, 6.2, 7.2], "RPBE": [4.2, 5.8, 6.9], "range": [2.6, 2.2, 1.8], "range_without_RPBE": [2.6, 2.2, 1.8]}}}, "in_rev-vdW-DF2": {"apart": {"Ti(cyclo[CCHCHCHCH])(CH3)2(Cp)*": "C to 2 Al", "Ti(CH3)2(Cp)*": "Ti to 4 Al and 1 Ti; C to 1 Al (×2)", "cyclo[CCHCHCHCH]*": "C to 2 Al; C to 1 Al"}, "along_the_path": {"before": {"eV_against_the_top_on_the_structures_mesh": -0.96, "parting_Ti1–C20_Å": 2.42, "bonded": "C to 2 Al"}, "top": {"eV_against_the_top_on_the_structures_mesh": 0.0, "parting_Ti1–C20_Å": 3.21, "bonded": "Ti to 2 Al; C to 2 Al; C to 1 Al"}, "after": {"eV_against_the_top_on_the_structures_mesh": -0.11, "parting_Ti1–C20_Å": 4.27, "bonded": "Ti to 1 Al; C to 2 Al; C to 1 Al"}}, "at_the_top": {"bonds_to_the_slab_Å": {"Ti1–Al(s)": [2.97, 3.13], "C20–Al(s)": [1.99, 2.34], "C27–Al(s)": [2.12]}, "own_bonds_Å": {"Ti1–C2": 2.09, "Ti1–C6": 2.11, "Ti1–C10": 2.38, "Ti1–C12": 2.36, "C10–C12": 1.42, "Ti1–C14": 2.35, "C12–C14": 1.42, "Ti1–C16": 2.37, "C14–C16": 1.42, "Ti1–C18": 2.4, "C10–C18": 1.42, "C16–C18": 1.42, "C20–C21": 1.44, "C21–C23": 1.41, "C23–C25": 1.4, "C20–C27": 1.47, "C25–C27": 1.42}, "bader_charge_e": -1.19, "bader_charges_e": {"Ti1": 1.61, "C2": -0.41, "C6": -0.42, "C10": -0.16, "C12": -0.13, "C14": -0.13, "C16": -0.12, "C18": -0.15, "C20": -0.95, "C21": -0.09, "C23": -0.06, "C25": -0.06, "C27": -0.43}, "work_function_eV": {"clean": 4.31, "with_it": 4.04}, "largest_move_of_a_slab_atom_Å": 0.19, "wavenumbers_cm-1": "44i 38 48 57 73 76 92 113 126 165 166 180 191 203 216 234 268 270 294 303 352 422 462 477 500 542 571 590 594 596 597 727 744 789 801 807 814 823 831 832 838 877 889 897 991 1009 1013 1025 1048 1054 1061 1075 1087 1102 1129 1144 1251 1259 1304 1339 1357 1363 1364 1367 1376 1400 1425 1427 1431 2851 2855 2962 2982 3003 3036 3075 3101 3103 3118 3128 3128 3140 3151 3161", "structure_Å": "Ti1 0.00 0.00 2.77; C2 0.41 -1.83 3.69; H3 -0.32 -2.05 4.49; H4 0.22 -2.52 2.85; H5 1.43 -1.99 4.07; C6 -2.08 -0.33 2.84; H7 -2.41 -0.57 3.86; H8 -2.75 0.44 2.42; H9 -2.15 -1.24 2.22; C10 1.28 1.98 3.13; H11 1.98 2.31 2.37; C12 1.55 1.08 4.20; H13 2.49 0.57 4.38; C14 0.34 0.89 4.92; H15 0.22 0.23 5.78; C16 -0.67 1.68 4.31; H17 -1.70 1.75 4.62; C18 -0.09 2.36 3.21; H19 -0.59 3.03 2.52; C20 2.79 -1.01 1.54; C21 3.74 -0.10 2.10; H22 3.75 0.97 1.93; C23 4.62 -0.78 2.96; H24 5.44 -0.33 3.52; C25 4.27 -2.14 2.96; H26 4.75 -2.93 3.55; C27 3.17 -2.32 2.08; H28 2.51 -3.19 2.10; Al(s) 1.48 -0.65 0.09; Al(s) -0.53 1.05 0.05; Al(s) 3.83 -2.52 0.07"}}, "notes": ["Whatever has over nine atoms other than H is in a wider cell than the rest. Each energy is taken against its own cell's clean slab."], "doubts": ["Some of these results are doubtful; see the notes after them."], "notes_on_the_results": {"doubts": ["Ti(CH3)2(Cp)* has a moment in r²SCAN+rVV10 that differs from rev-vdW-DF2's by over 2 μB, so that energy may include the slab's own magnetism."]}, "run_times": ["a search for a fragment's poses with the learned potential PET-MAD (140 atoms): 3,771 s on 16 vCPUs (Intel Xeon).", "a search for a step's saddles with the learned potential PET-MAD (140 atoms): 5,412 s on 16 vCPUs (Intel Xeon).", "rev-vdW-DF2 search for a saddle and its ends in our DFT code, with the learned potential PET-MAD choosing the steps (140 atoms): 1,995 s on 16 vCPUs (AMD EPYC).", "rev-vdW-DF2 relaxation of a slab in our DFT code (112 atoms): 39 s on 16 vCPUs (AMD EPYC).", "rev-vdW-DF2 single point on a slab in our DFT code, with a search for lower electronic states, 3 runs (112 to 140 atoms): 21 to 261 s each on 16 vCPUs (AMD EPYC).", "r²SCAN+rVV10 single point on a slab in our DFT code, with a search for lower electronic states, 2 runs (112 to 140 atoms): 107 to 121 s each on 16 vCPUs (AMD EPYC).", "optB88-vdW single point on a slab in our DFT code, with a search for lower electronic states, 2 runs (112 to 140 atoms): 41 to 49 s each on 16 vCPUs (AMD EPYC).", "RPBE single point on a slab in our DFT code, with a search for lower electronic states, 2 runs (112 to 140 atoms): 27 to 41 s each on 16 vCPUs (AMD EPYC, Intel Xeon).", "searches for saddles and their ends with a learned potential, and not DFT (140 atoms): 35 s on one shared H100.", "rev-vdW-DF2 force constants of an adsorbate by finite differences in our DFT code, 5 runs (140 atoms): 638 to 1,171 s each on 16 vCPUs (AMD EPYC, Intel Xeon)."]}